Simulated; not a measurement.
{"formula": "Na3YIn2O6", "space_group": "C2/m", "property": "band gap", "method": {"name": "HSE06, without phonons or spin–orbit coupling, but for the values that name the coupling", "program": "dft", "known_error": "In our tests on crystals other than halides to which it gave 4 to 6 eV, HSE06 missed 14 measured band gaps by 0.4 eV on average, nearly always too narrow, and 28 edges of absorption by as much, either way."}, "notes": ["HSE06's band edges were sought on its k-mesh, at points where the ground state's bands lie at or near their edges, and where its own levels pointed to a narrower gap. So a place that symmetry doesn't fix is usually taken from those bands, and is only rough.", "Coordinates of k are in the reciprocal axes of the conventional cell."], "structure": {"cell": {"a": 5.688, "b": 9.86, "c": 5.808, "beta": 108.94}, "sites": [["Na", "2a", 0, 0, 0], ["Na", "4g", 0, 0.3283, 0], ["Y", "2d", 0, 0.5, 0.5], ["In", "4h", 0, 0.1664, 0.5], ["O", "4i", 0.23, 0, 0.7167], ["O", "8j", 0.2423, 0.3292, 0.715]], "relaxed_in": "r²SCAN", "starting_structure": "a calculated one from the Alexandria database"}, "values": {"band_gap_eV": 4.05, "gap_type": "indirect", "valence_top_at": "near k = (0.34, 1, −0.35)", "conduction_bottom_at": "Γ", "least_direct_gap_eV": 4.26, "least_direct_gap_at": "Γ", "band_gap_with_spin_orbit_eV": 4.05}, "ground_state": {"method": "r²SCAN", "program": "dft", "energy_above_hull_meV_per_atom": 24, "band_gap_eV": 3.18, "magnetic_order": "none"}, "notes_on_the_results": {"notes": ["Spin–orbit coupling doesn't change the gap in r²SCAN on this structure, and so is taken not to change HSE06's."]}, "run_times": {"this_property": ["HSE06 single point with band energies (12 atoms, 36 k-points, bands at 4 k-points): 15 s on 16 vCPUs (Intel Xeon).", "r²SCAN+SOC single point with band energies (12 atoms, 4×4×4 k-mesh, with a search for the band edges over many further k-points): 12 s on 16 vCPUs (Intel Xeon).", "Together these used 7.2 vCPU-minutes.", "Of these, the runs added for a study of the band edges with spin–orbit coupling (methods run: r²SCAN+SOC) used 3.2 vCPU-minutes.", "A calculation may also rest on runs that weren't added for it."]}}